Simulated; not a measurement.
{"formula": "CoAlO3", "space_group": "R-3", "property": "electric field gradients and quadrupole couplings", "method": {"name": "r²SCAN+U (U = 2.3 eV on Co)", "program": "dft", "known_error": "In our tests on 74 crystals, none a known magnet or with a U, 83 quadrupole couplings lay typically 10% from the measured ones, but small ones can be far off, and in four salts with nearly degenerate d orbitals Fe's Mössbauer splittings were mostly 1.6 to 3 times too large."}, "notes": ["The gradients are for atoms at rest. Vzz is the tensor's principal value of largest size. A coupling is the size of eQVzz/h, for the isotope's tabulated quadrupole moment Q (Stone, IAEA, INDC(NDS)-0833, 2021).", "The remaining notes are on the crystal's structure and ground state.", "In a compound of low-spin Fe, Co or Ni without moments, the gap in r²SCAN+U can be too wide as well as too narrow."], "values": {"sites": {"Co": {"Vzz_1e21_V_per_m2": 0.46, "asymmetry": 0.0, "isotope": "59Co", "quadrupole_coupling_size_MHz": 4.72, "highest_NQR_line_MHz": 1.01}, "Al": {"Vzz_1e21_V_per_m2": 0.72, "asymmetry": 0.0, "Vzz_axis": "along c", "isotope": "27Al", "quadrupole_coupling_size_MHz": 2.56, "highest_NQR_line_MHz": 0.767}, "O": {"Vzz_1e21_V_per_m2": -6.64, "asymmetry": 0.09, "isotope": "17O", "quadrupole_coupling_size_MHz": 4.11, "highest_NQR_line_MHz": 1.23}}}, "structure": {"cell": {"a": 4.777, "c": 12.961}, "sites": [["Co", "6c", 0, 0, 0.1556], ["Al", "6c", 0, 0, 0.3537], ["O", "18f", 0.0008, 0.3048, 0.251]], "relaxed_in": "r²SCAN+U (U = 2.3 eV on Co)", "starting_structure": "a calculated one from the Materials Project"}, "ground_state": {"method": "r²SCAN+U", "program": "dft", "energy_above_hull_meV_per_atom": 48, "magnetic_order": "none"}, "notes_on_the_results": {"notes": ["By Löwdin's projections, Al's p orbital along the axis of Vzz holds 0.43 electrons, and the two across it 0.42 each on average. These counts move charge from anions to cations, so they compare only between sites with like neighbours, and to about 0.03 electron. In our tests an imbalance of under 0.2 electron followed the gradient poorly."]}, "run_times": {"this_property": ["r²SCAN+U single point with electric field gradients (10 atoms, 448 k-points): 13 s on 4 vCPUs (AMD EPYC).", "r²SCAN+U single point (10 atoms, 448 k-points): 17 s on 4 vCPUs (AMD EPYC).", "Together these used 2.0 vCPU-minutes."]}}